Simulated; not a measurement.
{"formula": "Ba4MgSb3O12", "space_group": "Im-3m", "property": "orbital make-up of the electronic states", "method": {"name": "r²SCAN, with Löwdin's projections of the states", "program": "our DFT code", "known_error": "In our tests on 61 crystals, our DFT code and VASP agreed within 0.05 eV on a centre and 1 point on a share nine times in ten, but another choice of orbitals often changes a share by 10 to 60% of itself, and typically moves a centre by 0.1 eV, or by 0.3 for an early metal's d and 0.7 for a metal's p."}, "notes": ["Our DFT code projects the states on free atoms' orbitals, made orthogonal by Löwdin's method, and our own script averages over energy, so counts and shares are approximate.", "A shell's centre is the mean energy of the middle 80% of its filled states, over all its element's atoms, and its marks are the means around their 10% and 90% points. Its count includes its share of the bonds, so a formally empty shell has one too.", "What a shell has below the lowest energy that is counted, as in the 2s bands of N, O and F, is left out, so its count can be short.", "Energies are from the Fermi level, and states are counted down to −12 eV, or −17 for Ba 5p and Sb 5s. A shell may have gaps between its marks, so its centre is a mean and needn't be a level. Weight in a distant band can pull a mark far out, and the centre too.", "Densities of states are of both spins, and are converged to about 5%, except beside narrow peaks and in dips. Those at the Fermi level are averaged over about 0.1 eV, so beside a steep edge they take in its tail.", "The rest of the states lies in shells that aren't named, such as most elements' outer s, or in no orbital, as between the atoms. Most metals' empty p shells aren't projected on, so their neighbours' counts and shares take in part of that weight.", "The empty d shell of Ba is projected on for the shares, and not for the counts.", "The d shell of Ba is wide enough to take in part of the neighbours' states, so its weight at the Fermi level can be too high.", "These states are calculated without spin–orbit coupling, which would split Ba 5p and Sb 5p."], "caution": "The crystal's structure or ground state is in some doubt; see the notes after the results.", "structure": {"cell": {"a": 8.264}, "sites": [["Ba", "8c", 0.25, 0.25, 0.25], ["Mg", "2a", 0, 0, 0], ["Sb", "6b", 0, 0.5, 0.5], ["O", "12d", 0.25, 0, 0.5], ["O", "12e", 0.2602, 0, 0]], "relaxed_in": "r²SCAN", "starting_structure": "a calculated one from the Alexandria database"}, "values": {"filled_shells": {"Ba 5p": {"electrons_per_atom": 5.9, "centre_eV": -13.44, "lower_mark_eV": -13.7, "upper_mark_eV": -12.4}, "Sb 5s": {"electrons_per_atom": 0.9, "centre_eV": -9.91, "lower_mark_eV": -12.3, "upper_mark_eV": -1.4}, "Sb 5p": {"electrons_per_atom": 1.1, "centre_eV": -7.47, "lower_mark_eV": -9.6, "upper_mark_eV": -5.1}, "O 2p": {"electrons_per_atom": 5.1, "centre_eV": -4.9, "lower_mark_eV": -7.7, "upper_mark_eV": -3.5}}, "states_at_the_fermi_level_per_eV_per_atom": 0.075, "mean_states_per_eV_per_atom_in_ranges_from_the_fermi_level": {"−1.5 to 0 eV": 0.033, "−0.3 to 0 eV": 0.061, "0 to 0.3 eV": 0.098, "0 to 1.5 eV": 0.092}, "shares_at_the_fermi_level_percent": {"O 2p": 43, "Sb 5s": 38, "Sb 5p": 5, "Ba 5d": 1, "the rest": 13}, "states_at_the_fermi_level_per_eV_per_atom_of_its_element": {"Ba 5d": 0.003, "Sb 5s": 0.19, "Sb 5p": 0.025, "O 2p": 0.054}}, "ground_state": {"method": "r²SCAN", "program": "our DFT code", "energy_above_hull_meV_per_atom": 41, "magnetic_order": "none"}, "notes_on_the_results": {"notes": ["Within 1.5 eV of the Fermi level the density of states, per eV and atom and averaged over about 0.1 eV, is highest (0.16) at +0.85 eV. It stays above half of that from +0.63 to +1.18 eV. Within 1.5 eV of the Fermi level it is lowest (0.008) at the lower end of that range.", "The remaining notes are on the crystal's structure and ground state.", "The ground state's Fermi level lies about 1.8 eV above a gap of about 1.4 eV, with 1 electron between them for every 20 atoms.", "By the formula's charges, its Sb has a partly filled s shell, so in the real crystal those ions may split into two valences and open a gap. In our tests BaBiO₃, SrBiO₃ and BiO₂ were metals with one Bi site, but had gaps in lower forms with two."]}, "run_times": {"this_property": ["Our DFT code, r²SCAN single point with density of states, 2 runs (20 atoms, 6×6×6 k-mesh, 11×11×11 k-mesh for the density of states): 15 to 22 s each on 16 vCPUs (AMD EPYC).", "Of these, the runs added for the analysis of the shells (methods run: r²SCAN) used 4.0 vCPU-minutes.", "Of these, the runs added for the analysis of the Fermi level (methods run: r²SCAN) used 5.9 vCPU-minutes.", "A calculation may also rest on runs that weren't added for it."]}}